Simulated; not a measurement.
{"what": "The passage of one Ag atom through monolayer 1H-WS₂ with two S vacancies, one in each face and as close as they can be.", "series": ["Metals through monolayer 1H-WS₂ with two S vacancies, one in each face and as close as they can be (the metal changes)", "Ag through openings in monolayer 1H-WS₂ (the opening changes)", "Ag through sheets with two chalcogen vacancies, one in each face and as close as they can be (the sheet changes)"], "method": "Plane-wave PAW DFT in our DFT code, with a smooth cutoff about 420 eV, Gaussian smearing of 0.01 eV, a dipole correction and a search for lower electronic states at each minimum and top. Structures, and every value that names no other method, are from r²SCAN+rVV10 on Γ alone, at its own lattice constant. The values of HSE06+rVV10, rev-vdW-DF2, RPBE are single points at those structures, and not their own minima or saddles. HSE06's rVV10 has our DFT code's own fitted damping. RPBE has no dispersion. Each value under energies includes the change that r²SCAN+rVV10 gave on a Γ-centred 3×3 k-mesh. The periodic cell is neutral, with one guest, and the sheet free-standing, with no substrate, metal film or field. Energies are static, with no zero-point or thermal terms, and with collinear spin and no spin–orbit coupling.", "search": "The learned potential PET-MAD-S 1.6 proposed the structures: it dropped the atom on up to ten spots of each face (or of one, where they're alike) and put it at 16 random places in the sheet, all within 2.4 Å of the defect's middle, and relaxed 11 ways through, of which 3 had their minima relaxed in DFT. The minima and tops given here were then relaxed in r²SCAN+rVV10, with every atom free and the cell fixed, the tops by a climbing elastic band. The atom was also dropped into the widest channel in r²SCAN+rVV10 itself. The path is the lowest over all those hops, which may be joined through copies by symmetry. Hops that looked far lower than the highest weren't climbed. No path was tried on which the atom stays behind in place of one of the sheet's, so a lower route may exist.", "lab_check": "The barriers are unchecked, as we found no measured one for a metal's passage through a known opening. Against related measurements, mostly on supported sheets or bulk crystals, r²SCAN+rVV10 missed two of our marks. Taking a top under the free atom's energy plus 0.3 eV as passable, it gave 4 of 5 reported outcomes (3 of them inferred with DFT's help), but not the only one that was blocked, Au at bilayer silica. For K on graphene it gave a binding 46% (0.46 eV) stronger, and a height just over 7% lower, than those on graphite, against marks of 25% and 7%. It met our marks on 6 bond lengths in graphene's holes (1.2% off on average; 4 are EXAFS fits of N-doped carbon powders) and on adatoms' sites and magnetism (5 of 6 right, but not Co's site).", "known_errors": "The search can miss a lower path or minimum. A second one, with other random starts and twice the effort, moved 5 of 58 random cases' barriers by over 0.1 eV: one down by 0.4 eV (53%), and four up by 8 to 14%. Another learned potential led DFT to a barrier over 0.1 eV lower in 2 of 27 (by 4 to 5%), and to such a deeper minimum in 1 of 28 (by 7% of its binding). Cells about twice as large moved 10 barriers by 0.05 eV on average (1.5% of their mean, but 45% of the smallest), and their binding energies by up to 7%, though the cases that depend most on the k-mesh weren't among them. In 4 cases VASP, on the same structures, differed by up to 0.02 eV in the barrier (at most 8%) and up to 0.13 eV in the binding energy (29% of that one).", "definitions": "A minimum counts if the guest has pulled none of the sheet's atoms from its place and lies within 3.2 Å of the defect's axis, or else only where no other was found. A landing is the lowest such one that an atom dropped from that side relaxed into, which can lie within the sheet, or at which the proposed paths stopped at over 2.1 Å from the middle on that side, if the way from there has the same top. A barrier is the path's top over that landing, so it leaves out the energy to get away again afterwards. The binding energy is the free atom's and the empty sheet's, less that of the deepest minimum that counts, which needn't lie on the path. A height is over the sheet's middle plane, as that lies about the atom. The solid metal is fcc Ag.", "empty_sheet": {"cell": "W27S52", "unstrained_lattice_constant_A": 3.17, "faces_are_alike": true, "widest_straight_channel_radius_to_the_nuclei_A": 1.73, "cell_moment_muB": {"r²SCAN+rVV10": 0.0, "HSE06+rVV10": 0.0, "rev-vdW-DF2": 0.0, "RPBE": 0.0}, "highest_filled_and_lowest_empty_level_from_the_upper_vacuum_eV": {"r²SCAN+rVV10": [-5.91, -4.51], "HSE06+rVV10": [-6.19, -4.34]}, "about": "This is the lowest form that was found from starts near the plain cut. One whose atoms have hopped to other sites could be lower.", "largest_move_as_the_opening_relaxed_A": 0.19}, "free_atom_moment_muB": {"r²SCAN+rVV10": 1.0, "HSE06+rVV10": 1.0, "rev-vdW-DF2": 1.0, "RPBE": 1.0}, "energies": {"barrier_from_above_eV": {"r²SCAN+rVV10": 5.05, "HSE06+rVV10": 5.0, "rev-vdW-DF2": 5.08, "RPBE": 5.55}, "binding_energy_eV": {"r²SCAN+rVV10": 2.26, "HSE06+rVV10": 2.26, "rev-vdW-DF2": 1.88, "RPBE": 1.11}, "top_over_the_free_atom_eV": {"r²SCAN+rVV10": 2.79, "HSE06+rVV10": 2.74, "rev-vdW-DF2": 3.19, "RPBE": 4.44}, "deepest_minimum_over_the_solid_metal_eV": {"r²SCAN+rVV10": 0.91}, "top_over_the_solid_metal_eV": {"r²SCAN+rVV10": 5.95}, "deepest_minimum_over_an_adatom_on_the_perfect_sheet_eV": {"r²SCAN+rVV10": -1.55, "HSE06+rVV10": -1.69, "rev-vdW-DF2": -1.31, "RPBE": -1.08}, "top_over_an_adatom_on_the_perfect_sheet_eV": {"r²SCAN+rVV10": 3.5, "HSE06+rVV10": 3.31, "rev-vdW-DF2": 3.77, "RPBE": 4.47}}, "agreement": {"barrier_from_above": "The 4 functionals span 0.55 eV (11% of r²SCAN+rVV10's value), and agree on the sign.", "binding_energy": "The 4 functionals span 1.15 eV (51% of r²SCAN+rVV10's value), and agree on the sign.", "top_over_the_free_atom": "The 4 functionals span 1.70 eV (61% of r²SCAN+rVV10's value), and agree on the sign."}, "rates": {"about": "log₁₀ of the passages a second of an atom at the upper landing, by Arrhenius's law with an assumed, and not calculated, attempt frequency of 10¹³ per second. It leaves out getting away on the far side, and the atom's leaving by easier ways.", "at_100_C": {"r²SCAN+rVV10": -55.2, "HSE06+rVV10": -54.5, "rev-vdW-DF2": -55.6, "RPBE": -62.0, "spread_in_decades": 7.4}, "at_400_C": {"r²SCAN+rVV10": -24.8, "HSE06+rVV10": -24.4, "rev-vdW-DF2": -25.0, "RPBE": -28.6, "spread_in_decades": 4.1}}, "landing_from_above": {"height_A": 2.25, "nearest_neighbours_A": {"W": [2.79, 2.82, 2.82]}, "guest_hirshfeld_moment_muB": 0.03, "guest_bader_charge_e": 0.18, "largest_move_of_a_sheet_atom_A": 0.11, "cell_moment_muB": {"r²SCAN+rVV10": 1.0, "HSE06+rVV10": 1.0, "rev-vdW-DF2": 1.0, "RPBE": 1.0}, "highest_filled_and_lowest_empty_level_from_the_upper_vacuum_eV": {"r²SCAN+rVV10": [-4.7, -4.26], "HSE06+rVV10": [-4.99, -4.09]}}, "top_of_the_path": {"height_A": 0.0, "nearest_neighbours_A": {"W": [2.49, 2.49, 2.5]}, "guest_hirshfeld_moment_muB": 0.11, "guest_bader_charge_e": -0.36, "sheet_bonds_opened": ["W–W from 2.84 to 4.66 Å", "W–W from 2.84 to 4.66 Å"], "sheet_bonds_made": ["S–W from 4.14 to 2.55 Å", "S–W from 4.14 to 2.55 Å"], "largest_move_of_a_sheet_atom_A": 1.61, "cell_moment_muB": {"r²SCAN+rVV10": 1.0, "HSE06+rVV10": 1.0, "rev-vdW-DF2": 1.0, "RPBE": 1.0}, "highest_filled_and_lowest_empty_level_from_the_upper_vacuum_eV": {"r²SCAN+rVV10": [-5.35, -4.81], "HSE06+rVV10": [-5.59, -4.58]}, "energy_of_bending_the_sheet_alone_eV": 6.04}, "path": {"about": "From above to below, in r²SCAN+rVV10, without the finer mesh. Energies count from the landing from above, and the images' include the smearing's entropy.", "steps": [{"minimum_eV": 0.0, "height_A": 2.25, "nearest_neighbours_A": {"W": [2.79, 2.82, 2.82]}}, {"hop": "climbed", "top_eV": 5.02, "images_height_A": [2.25, 1.97, 1.63, 1.02, 0.0, -1.05, -1.65, -1.98, -2.25], "images_eV": [0.0, 1.15, 3.73, 4.05, 5.02, 4.02, 3.73, 1.07, 0.0], "images_cell_moment_muB": [1.0, 1.0, 1.0, 1.0, 1.0, 1.0, 1.0, 1.0, 1.0]}, {"minimum_eV": 0.0, "height_A": -2.25, "nearest_neighbours_A": {"W": [2.79, 2.82, 2.82]}}], "crosses_this_far_from_the_axis_A": 0.7, "higher_paths_tops_eV": [5.7, 5.74]}, "structures": {"about": "Cartesian positions in Å, from r²SCAN+rVV10, of the guest and of 24 of the sheet's atoms about its way.", "cell": [[14.265, 8.236, 0.0], [-14.265, 8.236, 0.0], [0.0, 0.0, 17.0]], "empty": ["W 3.12 -1.80 0.00", "W 1.42 0.82 0.00", "S 3.05 0.02 1.56", "S 3.05 0.02 -1.56", "W 4.71 0.92 0.00", "W -1.42 0.82 0.00", "W -3.15 3.62 0.00", "S -1.54 2.64 1.56", "S -1.54 2.64 -1.56", "W 0.00 3.60 0.00", "S 1.54 2.64 1.56", "S 1.54 2.64 -1.56", "W 3.15 3.62 0.00", "W -1.56 -4.54 0.00", "W -3.12 -1.80 0.00", "S -1.51 -2.65 1.56", "S -1.51 -2.65 -1.56", "W 1.56 -4.54 0.00", "W 0.00 -1.64 0.00", "S 1.51 -2.65 1.56", "S 1.51 -2.65 -1.56", "W -4.71 0.92 0.00", "S -3.05 0.02 1.56", "S -3.05 0.02 -1.56"], "landing_from_above": ["Ag 0.00 0.03 2.27", "W 3.15 -1.80 0.01", "W 1.53 0.80 0.02", "S 3.14 0.01 1.59", "S 3.11 0.00 -1.56", "W 4.74 0.91 0.00", "W -1.52 0.79 0.02", "W -3.16 3.62 0.00", "S -1.56 2.66 1.56", "S -1.55 2.63 -1.54", "W 0.00 3.59 0.01", "S 1.57 2.66 1.56", "S 1.55 2.64 -1.54", "W 3.16 3.63 0.00", "W -1.57 -4.53 0.00", "W -3.15 -1.80 0.01", "S -1.54 -2.67 1.57", "S -1.52 -2.63 -1.54", "W 1.57 -4.53 0.00", "W 0.00 -1.63 0.03", "S 1.54 -2.66 1.57", "S 1.52 -2.63 -1.54", "W -4.74 0.91 0.00", "S -3.14 0.01 1.59", "S -3.10 0.00 -1.56"], "top_of_the_path": ["Ag 0.65 0.37 0.00", "W 3.12 -1.89 0.00", "W 2.82 1.63 0.00", "S 3.33 -0.08 1.60", "S 3.33 -0.08 -1.60", "W 5.08 0.63 0.00", "W -1.79 0.89 0.00", "W -3.18 3.63 0.00", "S -1.61 2.68 1.58", "S -1.61 2.68 -1.58", "W -0.08 3.65 0.00", "S 1.59 2.92 1.60", "S 1.59 2.92 -1.60", "W 3.09 4.08 0.00", "W -1.66 -4.58 0.00", "W -3.20 -1.85 0.00", "S -1.65 -2.77 1.60", "S -1.65 -2.77 -1.60", "W 1.55 -4.57 0.00", "W -0.12 -2.00 0.00", "S 1.52 -2.74 1.58", "S 1.52 -2.74 -1.58", "W -4.80 0.85 0.00", "S -3.22 -0.04 1.60", "S -3.22 -0.04 -1.60"]}, "run_times": ["relaxation with r²SCAN+rVV10 in our DFT code (3 atoms): 5 s on 8 vCPUs (AMD EPYC).", "starting structures, relaxed by the learned potential PET-MAD-S 1.6 (79 atoms): 45 s on 4 vCPUs (AMD EPYC).", "r²SCAN+rVV10 relaxations in our DFT code, with searches for lower electronic states, 19 runs (79 to 80 atoms): 65 to 313 s each on 16 vCPUs (AMD EPYC, Intel Xeon).", "a search for resting places and paths, by the learned potential PET-MAD-S 1.6 (80 atoms): 1,278 s on 8 vCPUs (AMD EPYC).", "r²SCAN+rVV10 climbing elastic band in our DFT code, with a search for lower electronic states at its top, 4 runs (80 atoms): 996 to 1,127 s each on 16 vCPUs (AMD EPYC).", "single points in our DFT code, with searches for lower electronic states, by r²SCAN+rVV10, rev-vdW-DF2, RPBE, 4 runs (1 to 80 atoms): 34 to 591 s each on 16 vCPUs (AMD EPYC, Intel Xeon).", "HSE06+rVV10 single point in our DFT code, started from r²SCAN+rVV10's, with searches for lower electronic states, 4 runs (1 to 80 atoms): 17 to 40 s each on one H200.", "single points in our DFT code, with searches for lower electronic states, by r²SCAN+rVV10 (79 atoms): 567 s on 16 vCPUs (Intel Xeon).", "r²SCAN+rVV10 relaxation of the solid metal in our DFT code (1 atoms): 7 s on 8 vCPUs (AMD EPYC)."]}